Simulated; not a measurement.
{"formula": "NaCoCl4", "space_group": "P-1", "property": "refractive index and optical absorption", "method": {"name": "r²SCAN+U by independent particles, moved to HSE06's gap, without excitons, local fields, phonons or spin–orbit coupling", "program": "dft", "known_error": "We have no test on magnets, and in our tests on 54 other crystals with direct gaps over 1.2 eV, it missed the refractive index measured below the gap by 3% on average."}, "notes": ["Those differ slightly, which adds to the error of any difference between the runs, and can by itself fail a check.", "In a magnet one shift for all transitions is crude, and those within an ion's own shell, which colour many such crystals, are missing.", "The onsets share the error of HSE06's gap. In our tests on 44 magnetic insulators of 3d metals, HSE06 missed the measured gap, mostly an edge of absorption, by 0.7 eV on average, and was usually too wide.", "The remaining notes are on the crystal's structure and ground state.", "In our tests on five chlorides and bromides, the gap in r²SCAN with a U was up to 1.5 eV too narrow.", "r²SCAN+U can choose the wrong magnetic order, or give one to a crystal that really has none.", "With a U, an order of the d orbitals can distort a crystal far more than it really does."], "structure": {"cell": {"a": 6.057, "b": 6.981, "c": 8.061, "alpha": 103.16, "beta": 100.06, "gamma": 113.87}, "sites": [["Na", "2i", 0.1405, 0.3486, 0.1342], ["Co", "2i", 0.1813, 0.9095, 0.3672], ["Cl", "2i", 0.0569, 0.8799, 0.6304], ["Cl", "2i", 0.1601, 0.4295, 0.8169], ["Cl", "2i", 0.2924, 0.0112, 0.1353], ["Cl", "2i", 0.4317, 0.7399, 0.4275]], "relaxed_in": "r²SCAN+U (U = 2.3 eV on Co)", "starting_structure": "a calculated one from the Alexandria database"}, "values": {"refractive_index_at_long_wavelengths": 1.95, "electronic_permittivity": 3.82, "refractive_index_at_589_nm": 2.19, "refractive_index_at_589_nm_by_polarisation": {"at 20° from b": 2.04, "at 41° from a": 2.17, "at 29° from c": 2.38}, "birefringence_at_long_wavelengths": 0.18, "birefringence_at_589_nm": 0.334, "abbe_number": null, "onset_of_direct_absorption_at_1_per_μm_eV": 2.39, "onset_above_band_gap_eV": 0.04, "onset_of_direct_absorption_at_10_per_μm_eV": 2.48, "direct_absorption_at_589_nm_per_μm": 0, "efficiency_of_an_ideal_solar_cell_0.5_μm_thick_by_direct_absorption_percent": 14.3}, "ground_state": {"method": "r²SCAN+U", "program": "dft", "energy_above_hull_meV_per_atom": 100, "magnetic_order": "antiferromagnetic"}, "notes_on_the_results": {"notes": ["Every transition is moved up by 1.14 eV, which makes the least direct gap 2.38 eV, as in HSE06. The band gap in HSE06 is 2.35 eV, and without phonons nothing is absorbed between the two.", "The transition across r²SCAN+U's least direct gap is weak: its Kane energy 2|p|²/m is 0.02 eV, as a mean over polarisations. No transition at that point up to 3.0 eV higher has a mean Kane energy of 1 eV. But absorption is strong just above that gap, so the transition across the least direct gap doesn't describe the edge.", "The polarisations' onsets lie close together: their spread, from where one reaches 1 per μm to where all do, is 0.03 eV.", "Up to 9 eV, the mean ε₂, smoothed by 0.1 eV, has peaks of 2.5 at 2.6 eV, 3.5 at 3.3 eV, 2.9 at 4.4 eV and 0.50 at 7.0 eV.", "The mean index rises by 0.3287 from 656 to 486 nm, for an Abbe number of 3.6, which doesn't count, since the crystal absorbs at or near those wavelengths.", "The mean indices, the absorption, its onsets and the efficiency are from n and k averaged over the three principal polarisations, whose permittivities are the eigenvalues of the complex tensor. The electronic permittivity is the mean of those eigenvalues in the static limit, and so needn't be the mean index squared.", "Sunlight (AM1.5G) offers 8.1 mA/cm² above the band gap of 2.35 eV, of which a film 500 nm thick on a mirror, with no reflection at its front, absorbs 7.6. With only the radiative loss of a perfect absorber with that gap, a film's efficiency would be 14.3%.", "The remaining notes are on the crystal's structure and ground state.", "The crystal's relaxation began in space group C2/c with 12 atoms in the primitive cell, and didn't keep that symmetry.", "Another structure of this formula, one built by analogy with a form of NaFeCl₄, in space group P2_12_12_1, lies 23 meV per atom below the crystal."]}, "run_times": {"this_property": ["HSE06 single point with band energies (24 atoms, 18 k-points, bands at 9 k-points, spin-polarised): 4.8 min on 32 vCPUs (Intel Xeon).", "PBEsol+U single point (24 atoms, 6 k-points, spin-polarised): 22 s on 4 vCPUs (Intel Xeon).", "PBEsol+U single point (24 atoms, 6 k-points, spin-polarised): 5 s on 16 vCPUs (Intel Xeon).", "PBEsol+U search for the lowest filling of the orbitals (24 atoms, 6 k-points, spin-polarised, light settings): 3.5 min on 4 vCPUs (Intel Xeon).", "HSE06 single point with band energies (24 atoms, 18 k-points, bands at 9 k-points, spin-polarised): 22 min on 32 vCPUs (Intel Xeon).", "r²SCAN+U single point with independent-particle optics, 2 runs (24 atoms, 72 k-points, spin-polarised): 8.2 min (1 k-point for the optics, 56 empty bands) and 70 min (126 empty bands, k·p interpolation between the k-points) on 16 vCPUs (Intel Xeon).", "Together these used 36 vCPU-hours."]}}